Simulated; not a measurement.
{"formula": "BaSnO3", "space_group": "Pm-3m", "property": "phonon spectrum", "method": {"name": "harmonic phonons by finite displacements in r²SCAN", "program": "The DFT code for the forces and phonopy 4.13 for the interpolation, with our own scripts for the force constants and sums", "known_error": "In our tests of r²SCAN on insulators without moments, the highest optical frequency at Γ, without any longitudinal shift, was typically 1.3% from the measured one (91 crystals) and the entropy at 298 K 1.2% (62), with nine in ten within about 6 and 4%, but one soft polar mode was 30% too low."}, "notes": ["The force constants are from frozen waves at 10 distinct wavevectors, on a superlattice that is at least 16 Å across.", "The LO–TO splitting is from Born charges and ε∞ found by perturbation theory with r²SCAN.", "The optical frequencies at Γ are without the shift of the longitudinal modes.", "The sums over the modes are given whether or not the crystal survives to each temperature, and leave out anharmonicity and thermal expansion.", "An instability between the calculated wavevectors could be missed, as could a weak one to a uniform strain.", "The Debye temperature is that of a Debye spectrum with the same mean frequency, and can lie far from the usual one, which rests on the sound waves.", "The dispersion's lines are in the reciprocal axes of the conventional cell, and run from Γ up to the wave that doubles the primitive cell. A point with * is interpolated, which is least sure for the lowest branches, and can make a real mode imaginary. At ζ = 0 the longitudinal modes have their shift for that direction.", "The values leave out spin–orbit coupling.", "The remaining notes are on the crystal's structure and ground state.", "The gap of an oxide of Zn, Cd, In or tetravalent Sn in r²SCAN is often half the real one."], "structure": {"cell": {"a": 4.131}, "sites": [["Ba", "1a", 0, 0, 0], ["Sn", "1b", 0.5, 0.5, 0.5], ["O", "3c", 0, 0.5, 0.5]], "relaxed_in": "r²SCAN", "starting_structure": "a measured one from the Crystallography Open Database"}, "values": {"has_imaginary_modes": false, "highest_frequency_cm-1": 754, "optical_frequencies_at_gamma_cm-1": [132, 132, 132, 230, 230, 230, 247, 247, 247, 615, 615, 615], "highest_longitudinal_frequency_at_gamma_cm-1": 710, "frequencies_at_zone_boundary_cm-1": {"R": [77, 77, 77, 117, 117, 117, 271, 271, 271, 345, 345, 345, 468, 468, 754], "M": [93, 104, 104, 116, 159, 223, 223, 273, 273, 318, 318, 397, 471, 621, 732], "X": [96, 96, 129, 129, 144, 221, 255, 255, 257, 257, 264, 417, 618, 618, 687]}, "dispersion_cm-1": {"(ζ, 0, 0)": {"ζ = 0": [0, 0, 0, 132, 132, 148, 230, 230, 230, 247, 247, 390, 615, 615, 710], "ζ = 1/8*": [37, 37, 62, 132, 132, 159, 234, 234, 236, 249, 249, 394, 616, 616, 707], "ζ = 1/4": [68, 68, 108, 132, 132, 185, 242, 242, 248, 253, 253, 403, 617, 617, 700], "ζ = 3/8*": [88, 88, 130, 130, 135, 211, 251, 251, 256, 256, 259, 413, 618, 618, 691], "ζ = 1/2": [96, 96, 129, 129, 144, 221, 255, 255, 257, 257, 264, 417, 618, 618, 687]}, "(ζ, ζ, 0)": {"ζ = 0": [0, 0, 0, 132, 132, 148, 230, 230, 230, 247, 247, 390, 615, 615, 710], "ζ = 1/8*": [49, 52, 85, 132, 145, 152, 224, 237, 250, 250, 254, 397, 602, 616, 715], "ζ = 1/4": [83, 85, 119, 139, 164, 183, 207, 253, 259, 278, 284, 404, 561, 618, 722], "ζ = 3/8*": [93, 99, 111, 143, 153, 213, 217, 268, 269, 306, 308, 401, 504, 620, 729], "ζ = 1/2": [93, 104, 104, 116, 159, 223, 223, 273, 273, 318, 318, 397, 471, 621, 732]}, "(ζ, ζ, ζ)": {"ζ = 0": [0, 0, 0, 132, 132, 148, 230, 230, 230, 247, 247, 390, 615, 615, 710], "ζ = 1/8*": [59, 59, 101, 145, 145, 147, 216, 242, 242, 264, 264, 399, 602, 602, 722], "ζ = 1/4": [95, 95, 108, 162, 162, 176, 207, 246, 246, 308, 308, 395, 561, 561, 740], "ζ = 3/8*": [108, 112, 112, 116, 131, 131, 256, 262, 262, 337, 337, 365, 502, 502, 751], "ζ = 1/2": [77, 77, 77, 117, 117, 117, 271, 271, 271, 345, 345, 345, 468, 468, 754]}}, "density_of_states": {"bin_width_cm-1": 40, "percent_of_modes": [0, 2, 18, 10, 9, 7, 17, 7, 3, 3, 3, 1, 2, 2, 3, 5, 0, 2, 5]}, "mean_frequency_cm-1": 291, "mean_frequency_by_element_cm-1": {"Ba": 111, "Sn": 219, "O": 376}, "debye_temperature_of_the_mean_frequency_K": 559, "widest_gap_cm-1": 66, "branch_groups": [{"branches": 12, "range_cm-1": [0, 417], "kinetic_energy_percent": {"O": 51, "Ba": 25, "Sn": 24}}, {"branches": 2, "range_cm-1": [468, 621], "kinetic_energy_percent": {"O": 97}}, {"branches": 1, "range_cm-1": [687, 754], "kinetic_energy_percent": {"O": 97}}], "zero_point_energy_meV_per_atom": 54.2, "vibrational_free_energy_meV_per_atom": {"50 K": 54, "100 K": 52, "200 K": 40, "298 K": 19, "600 K": -83, "1000 K": -275}, "vibrational_entropy_J_per_K_mol_atoms": {"50 K": 1.7, "100 K": 6.6, "200 K": 16.4, "298 K": 24.0, "600 K": 39.7, "1000 K": 52.0}, "isochoric_heat_capacity_J_per_K_mol_atoms": {"50 K": 4.1, "100 K": 10.6, "200 K": 17.5, "298 K": 20.6, "600 K": 23.6, "1000 K": 24.4}, "isochoric_specific_heat_at_298_K_J_per_g_K": 0.339, "mean_on_site_force_constant_N_per_m": {"Ba": 113, "Sn": 405, "O": 167}, "rms_displacement_along_one_axis_at_298_K_Å": {"Ba": 0.073, "Sn": 0.05, "O": 0.09}, "rms_displacement_along_one_axis_at_0_K_Å": {"Ba": 0.035, "Sn": 0.028, "O": 0.061}}, "measured": ["Measured: Debye temperature 497 K (single crystal, calorimetric, flux-grown, undoped).", "Measured: highest zone-centre phonon 723 cm⁻¹ (cubic perovskite, single crystal, LO3 mode, flux-grown, far-IR spectroscopy)."], "ground_state": {"method": "r²SCAN", "program": "dft", "energy_above_hull_meV_per_atom": 0, "magnetic_order": "none"}, "notes_on_the_results": {"notes": ["The zone's boundary is listed only where a wave doubles the cell. The softest mode there has 100% of its kinetic energy on O. O moves furthest."]}, "run_times": {"this_property": ["r²SCAN single point, 5 runs (5 atoms, 8×8×8 k-mesh): 6 to 24 s each on 4 vCPUs (AMD EPYC), summing to 66 s.", "r²SCAN single point, 20 runs: from 8 s (10 atoms, 256 k-points) to 70 s (20 atoms, 128 k-points) on 16 vCPUs, summing to 8.1 min.", "r²SCAN DFPT permittivity and Born charges with their ground state (5 atoms, 256 k-points, 256-point k-mesh for the field's response in a reduced basis): 2.1 min on 4 vCPUs (Intel Xeon).", "phonopy, phonon spectrum and thermal properties from given force constants (5 atoms): 2 s on 4 vCPUs (AMD EPYC).", "phonopy, phonon density of states from given force constants (5 atoms): 2 s on 4 vCPUs (AMD EPYC).", "phonopy, phonon dispersion from given force constants (5 atoms): 2 s on 4 vCPUs (AMD EPYC).", "Together these used 2.4 vCPU-hours."]}}